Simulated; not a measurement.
{"formula": "PrCd3P3", "space_group": "P6_3/mmc", "property": "Raman spectrum", "method": {"name": "harmonic modes at Γ, from force constants, Born charges and Raman tensors by perturbation theory in r²SCAN, with Placzek's formula for a powder's areas at 532 nm and 300 K, off resonance", "program": "Our DFT code, with our own scripts for the modes, their symmetries and their areas", "known_error": "In our tests on 40 insulators, half of 110 measured Raman lines were met within 1.4%, and nine in ten within 7%."}, "notes": ["Strongest means of largest area. Widths aren't calculated, and a narrow line may stand taller.", "Only a few kinds of bond are examined in naming a mode's motion, so it may also stretch others.", "Our tests of these vibrations against measurement had no crystal with a partly filled 4f shell in the core.", "The remaining notes are on the crystal's structure and ground state.", "Pr is calculated as trivalent, with its 4f electrons held in the core, so their moment and levels are left out. Its PAW file is pslibrary's, regenerated with an added f projector that was set by agreement with VASP."], "caution": "Some of these results are doubtful; see the notes after them.", "values": {"lines_allowed_by_symmetry": 8, "strongest_line_cm-1": null, "strongest_line_percent_of_area": null, "strongest_line_efficiency_1e-9_per_cm_per_sr": null, "total_efficiency_1e-9_per_cm_per_sr": null, "lines": [{"frequency_cm-1": 11, "symmetry": "E2g", "area_percent_of_strongest": null, "kinetic_energy_and_motion": "Cd 77%, P 23%"}, {"frequency_cm-1": 58, "symmetry": "E2g", "area_percent_of_strongest": null, "kinetic_energy_and_motion": "Cd 94%"}, {"frequency_cm-1": 64, "symmetry": "E1g", "area_percent_of_strongest": null, "kinetic_energy_and_motion": "Cd 94%"}, {"frequency_cm-1": 127, "symmetry": "A1g", "area_percent_of_strongest": null, "kinetic_energy_and_motion": "Cd 96%"}, {"frequency_cm-1": 244, "symmetry": "E2g", "area_percent_of_strongest": null, "kinetic_energy_and_motion": "P 94%; stretches Cd–P"}, {"frequency_cm-1": 244, "symmetry": "E1g", "area_percent_of_strongest": null, "kinetic_energy_and_motion": "P 94%; stretches Cd–P"}, {"frequency_cm-1": 247, "symmetry": "A1g", "area_percent_of_strongest": null, "kinetic_energy_and_motion": "P 96%"}, {"frequency_cm-1": 304, "symmetry": "E2g", "area_percent_of_strongest": null, "kinetic_energy_and_motion": "P 77%, Cd 23%; stretches Cd–P"}], "optical_modes_by_where_symmetry_allows_them": {"Raman": "2A1g + 2E1g + 4E2g", "infrared": "4A2u + 4E1u", "neither Raman nor infrared": "4B1g + 3B2u + 3E2u"}, "mean_electronic_permittivity": 12.06}, "structure": {"cell": {"a": 4.294, "c": 21.169}, "sites": [["Pr", "2a", 0, 0, 0], ["Cd", "2c", "1/3", "2/3", 0.25], ["Cd", "4f", "1/3", "2/3", 0.6274], ["P", "2d", "1/3", "2/3", 0.75], ["P", "4f", "1/3", "2/3", 0.0792]], "relaxed_in": "r²SCAN", "starting_structure": "a measured one from the Crystallography Open Database"}, "ground_state": {"method": "r²SCAN", "program": "our DFT code", "energy_above_hull_meV_per_atom": 0, "magnetic_order_without_4f_moments": "none"}, "notes_on_the_results": {"notes": ["The program's own bound on the numerical error of the Raman tensors, in r²SCAN, stayed over a quarter of their largest entry on the meshes that were tried. That happens where the bands are light and the gap is narrow, and here the gap on the k-mesh is about 0.7 eV. So the lines' areas are unsettled, and nothing that rests on them counts as a value.", "Its lines under 50 cm⁻¹ aren't counted among the strongest, in the shares or in the efficiencies. They lie close to the laser's own line, and their areas go nearly as the inverse square of an unsure frequency. As calculated, and in percent of the strongest line above 50 cm⁻¹, the area is 53 at 11 cm⁻¹.", "By the unsettled areas, the line of largest area above 50 cm⁻¹, at 58 cm⁻¹ and of symmetry E2g, has an efficiency of 3929 × 10⁻⁹ per cm and steradian, and 42% of the area of all the lines above 50 cm⁻¹. Together, they have 9405 × 10⁻⁹ per cm and steradian.", "For the three strongest lines above 50 cm⁻¹ by the unsettled areas, the sites with at least 15% of the kinetic energy are: Cd2 (94%) in the E2g line at 58 cm⁻¹; Cd2 (94%) in the E1g line at 64 cm⁻¹; Cd2 (96%) in the A1g line at 127 cm⁻¹. An element's sites are numbered in the structure's order.", "The Raman tensors hadn't settled with the k-points and the real-space grids. Our DFT code bounds their error by 91% of the largest entry, and a strength goes as their square.", "With a least direct gap of only 1.11 eV in r²SCAN, the Raman strengths are rough, and in our test a gap of 1.2 eV gave ZnO the wrong strongest line. They grow fast as a gap narrows, so any error in the gap shows in them, and a laser of 2.33 eV that is near the real gap, or above it, gives other strengths, by resonance.", "The lowest frequency is too near zero to tell whether the crystal would distort, since for such a vibration a real one under 20 cm⁻¹ can't be told from an imaginary one.", "In its harmonic spectrum, by frozen waves, a mode at Γ or on the zone's boundary is too soft, beside the calculation's noise, to be sure of its frequency or that it's real.", "The remaining notes are on the crystal's structure and ground state.", "At its size, the gap in r²SCAN is typically 20 to 40% too narrow, by our tests, and can be under half the real one."]}, "run_times": {"this_property": ["Our DFT code, r²SCAN DFPT Γ-point phonons, permittivity and Born charges with their ground state (14 atoms, 98 k-points, 784-point k-mesh for the field's response in a reduced basis): 8.0 min on 16 vCPUs (AMD EPYC).", "Our DFT code, r²SCAN DFPT Γ-point phonons with their ground state (14 atoms, 432 k-points): 12 min on 16 vCPUs (AMD EPYC).", "Our DFT code, r²SCAN DFPT Raman tensors and χ⁽²⁾ with their ground state, 2 runs (14 atoms, 784-point k-mesh for the field's response in a reduced basis): 70 min (98 k-points) and 71 min (72 k-points) on 16 vCPUs (Intel Xeon).", "Together these used 43 vCPU-hours."]}}